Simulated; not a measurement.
{"material": "WSeTe on WTeSe", "family": "stacked monolayers of transition-metal dichalcogenides", "design": {"first": "WTeSe", "second": "WSeTe"}, "what": "The band offsets of one monolayer on another. The barrier for an electron is the second sheet's conduction edge less the first's, and for a hole the first's valence edge less the second's. Where a sheet's two faces are of different elements, the one named last faces the other sheet. A polar sheet's free structure may be given either way up. No sheet's stability was tested. Structures are Cartesian, in Å.", "method": "Each free sheet is relaxed in r²SCAN+rVV10 within its structure type, after a rough relaxation in PBEsol. Its band edges against the vacuum are HSE06's, with r²SCAN's shift by spin–orbit coupling. A slightly strained common cell, relaxed in r²SCAN+rVV10, adds the dipole that joining makes. It stands for a twisted or incommensurate stack, on which the spacing and binding depend. The sheets' mixing of states and screening of each other are left out, as are excitons, and an alloy is one ordered cell. All is in VASP, without spin polarisation.", "check_against_measurements": {"summary": "Five measured barriers for electrons, all between dichalcogenides of Mo, W or Pt, were missed by 0.07 eV on average, and the difference between two that share a sheet by 0.13 eV, against 0.29 for predicting no change. Three are differences of excitons' energies that neglect their binding, so are probably too small (Baranowski 2017, Catanzaro 2023, Zhao 2024), one is converted from a valence offset (Li 2021, with Goryca 2019's gaps), and the only one from tunnelling spectra was missed by 0.26 eV (Zhang 2025). No polar sheet, no sheet of Zr, Hf or Pd, and no gap or binding energy was checked.", "properties": {"barrier for electrons": {"bar": "missed, with only five measured junctions and four independent changes, where it asks for six of each (their error in a change was 0.13 eV, against 0.29 for predicting none)", "least_change_taken_as_resolved": "0.3 eV"}}, "failed": {"barrier for holes": "an error in a change of 1.12 eV, against a bar of 0.35 and 1.07 for predicting no change, mostly through three doubtful measurements among nine"}}, "first": {"name": "WTeSe", "formula": "WTeSe", "structure_type": "trigonal prisms, like MoS₂", "edges_against_the_facing_vacuum_eV": {"r2SCAN": {"valence": -5.487, "conduction": -4.011}, "HSE06": {"valence": -5.675, "conduction": -3.876}, "HSE06_with_spin_orbit_shift": {"valence": -5.42, "conduction": -3.926}}, "edges_in_this_cell's_zone": ["K", "K"], "gap_eV": 1.493, "least_direct_gap_eV": 1.493, "vacuum_rise_from_far_to_facing_side_eV": 0.772, "before_relaxing": {"symbols": ["Se", "W", "Te"], "cell": [[3.3667, 0.0, 0.0], [-1.68335, 2.915648, 0.0], [0.0, 0.0, 17.626594]], "positions": [[-0.0, 1.943765, 7.0], [0.0, 0.0, 8.681272], [-0.0, 1.943765, 10.626594]]}, "relaxed": {"symbols": ["Se", "W", "Te"], "cell": [[3.420132, 0.0, 0.0], [-1.710066, 2.961921, 0.0], [0.0, 0.0, 17.471381]], "positions": [[-0.0, 1.974614, 7.0], [-0.0, 0.0, 8.614194], [-0.0, 1.974614, 10.471381]]}}, "second": {"name": "WSeTe", "formula": "WTeSe", "structure_type": "trigonal prisms, like MoS₂", "edges_against_the_facing_vacuum_eV": {"r2SCAN": {"valence": -4.731, "conduction": -3.255}, "HSE06": {"valence": -4.903, "conduction": -3.104}, "HSE06_with_spin_orbit_shift": {"valence": -4.648, "conduction": -3.154}}, "edges_in_this_cell's_zone": ["K", "K"], "gap_eV": 1.493, "least_direct_gap_eV": 1.493, "vacuum_rise_from_far_to_facing_side_eV": -0.772, "before_relaxing": {"symbols": ["Se", "W", "Te"], "cell": [[3.3667, 0.0, 0.0], [-1.68335, 2.915648, 0.0], [0.0, 0.0, 17.626594]], "positions": [[-0.0, 1.943765, 7.0], [0.0, 0.0, 8.681272], [-0.0, 1.943765, 10.626594]]}, "relaxed": {"symbols": ["Se", "W", "Te"], "cell": [[3.420132, 0.0, 0.0], [-1.710066, 2.961921, 0.0], [0.0, 0.0, 17.471381]], "positions": [[-0.0, 1.974614, 7.0], [-0.0, 0.0, 8.614194], [-0.0, 1.974614, 10.471381]]}}, "alignment": "type II, with electrons in WTeSe and holes in WSeTe, 0.82 eV apart", "barriers_from_first_into_second_eV": {"electron": 0.677, "hole": -0.677}, "stack": {"principal_strains": [[0.0, -0.0], [0.0, -0.0]], "spacing_A": 3.721, "rigid_binding_meV_per_A2": 17.79, "rise_of_second_sheet_by_the_dipole_eV": -0.095, "before_relaxing": {"symbols": ["Se", "W", "Te", "Se", "W", "Te", "Se", "W", "Te", "Se", "W", "Te", "Se", "W", "Te", "Se", "W", "Te", "Se", "W", "Te", "Se", "W", "Te", "Se", "W", "Te", "Se", "W", "Te", "Se", "W", "Te", "Se", "W", "Te", "Se", "W", "Te", "Se", "W", "Te"], "cell": [[9.048818, 0.0, 0.0], [-4.52441, 7.836507, 0.0], [0.0, 0.0, 24.371762]], "positions": [[3.878065, 0.746334, 10.471381], [5.817097, 1.119501, 8.857187], [3.878065, 0.746334, 7.0], [3.231721, 4.104837, 10.471381], [5.170753, 4.478004, 8.857187], [3.231721, 4.104837, 7.0], [0.646344, 1.865835, 10.471381], [2.585377, 2.239002, 8.857187], [0.646344, 1.865835, 7.0], [2.585376, 7.46334, 10.471381], [0.0, 0.0, 8.857187], [2.585376, 7.46334, 7.0], [-0.0, 5.224338, 10.471381], [1.939032, 5.597505, 8.857187], [-0.0, 5.224338, 7.0], [6.463442, 2.985336, 10.471381], [-0.646344, 3.358503, 8.857187], [6.463442, 2.985336, 7.0], [-3.231721, 6.343839, 10.471381], [-1.292689, 6.717006, 8.857187], [-3.231721, 6.343839, 7.0], [5.480753, 0.916334, 17.371762], [6.773442, 2.409002, 15.757568], [5.480753, 0.916334, 13.900381], [2.895377, 3.155336, 17.371762], [4.188065, 4.648004, 15.757568], [2.895377, 3.155336, 13.900381], [-2.275377, 7.63334, 17.371762], [3.541721, 1.289501, 15.757568], [-2.275377, 7.63334, 13.900381], [0.31, 5.394338, 17.371762], [1.602688, 6.887006, 15.757568], [0.31, 5.394338, 13.900381], [-0.336344, 2.035835, 17.371762], [0.956344, 3.528503, 15.757568], [-0.336344, 2.035835, 13.900381], [3.541721, 6.513839, 17.371762], [0.31, 0.17, 15.757568], [3.541721, 6.513839, 13.900381], [6.127097, 4.274837, 17.371762], [-1.629033, 5.767505, 15.757568], [6.127097, 4.274837, 13.900381]]}, "relaxed": {"symbols": ["Se", "W", "Te", "Se", "W", "Te", "Se", "W", "Te", "Se", "W", "Te", "Se", "W", "Te", "Se", "W", "Te", "Se", "W", "Te", "Se", "W", "Te", "Se", "W", "Te", "Se", "W", "Te", "Se", "W", "Te", "Se", "W", "Te", "Se", "W", "Te", "Se", "W", "Te"], "cell": [[9.048818, 0.0, 0.0], [-4.52441, 7.836507, 0.0], [0.0, 0.0, 24.667069]], "positions": [[3.877688, 0.747644, 10.47534], [5.816715, 1.119402, 8.85734], [3.878172, 0.746393, 7.000573], [3.233428, 4.107225, 10.471675], [5.171473, 4.477869, 8.858016], [3.231714, 4.104707, 7.0004], [0.649654, 1.865708, 10.471365], [2.586083, 2.239445, 8.857589], [0.646196, 1.865709, 7.000421], [2.583008, 7.465178, 10.473869], [-7.8e-05, -0.000254, 8.859085], [2.585667, 7.463149, 7.000553], [-0.001731, 5.223369, 10.467607], [1.9391, 5.598053, 8.857631], [7e-05, 5.224315, 7.0], [6.463699, 2.982179, 10.474387], [-0.646288, 3.357551, 8.857446], [6.463409, 2.985505, 7.000507], [-3.232336, 6.342545, 10.474651], [-1.293415, 6.717536, 8.858065], [-3.231714, 6.344075, 7.000687], [5.480758, 0.916619, 17.666474], [6.77215, 2.409763, 16.05249], [5.481842, 0.916991, 14.190925], [2.895284, 3.154944, 17.666802], [4.187764, 4.647773, 16.052115], [2.894519, 3.151844, 14.194408], [-2.275358, 7.633104, 17.667069], [3.542027, 1.288582, 16.052824], [-2.27434, 7.634444, 14.192238], [0.30945, 5.394208, 17.666656], [1.60372, 6.887769, 16.05289], [0.311904, 5.395422, 14.198821], [-0.336353, 2.03596, 17.666625], [0.956109, 3.528298, 16.053492], [-0.339993, 2.03687, 14.194786], [3.542208, 6.513865, 17.666653], [0.310198, 0.169804, 16.052502], [3.542955, 6.512123, 14.192891], [6.126956, 4.275005, 17.666955], [-1.629401, 5.76769, 16.053233], [6.126447, 4.2761, 14.192437]]}}, "run_times": ["r²SCAN+rVV10 relaxation of a free sheet in VASP, on 9×9 k-points (3 atoms): 325 s on 16 vCPUs (Intel Xeon).", "r²SCAN and HSE06 bands of a free sheet in VASP, on 18×18 k-points (3 atoms): 241 s on 16 vCPUs (Intel Xeon).", "r²SCAN bands of a free sheet with spin–orbit coupling in VASP, on 36×36 k-points (3 atoms): 333 s on 16 vCPUs (AMD EPYC).", "r²SCAN+rVV10 search for the stack's spacing in VASP, on 3×3 k-points (42 atoms): 1,517 s on 16 vCPUs (AMD EPYC).", "r²SCAN+rVV10 relaxation of the stack in VASP, on 3×3 k-points (42 atoms): 1,129 s on 16 vCPUs (AMD EPYC).", "r²SCAN+rVV10 energy and dipole of the stack in VASP, on 3×3 k-points (42 atoms): 696 s on 16 vCPUs (AMD EPYC).", "r²SCAN+rVV10 energy and dipole of the stack's lower sheet in VASP, on 3×3 k-points (21 atoms): 697 s on 16 vCPUs (AMD EPYC).", "r²SCAN+rVV10 energy and dipole of the stack's upper sheet in VASP, on 3×3 k-points (21 atoms): 619 s on 16 vCPUs (AMD EPYC)."]}